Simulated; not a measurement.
{"formula": "Mg2CdTeSe2", "space_group": "Cmc2_1", "property": "Seebeck coefficient against doping and temperature", "of": {"carriers": "holes"}, "method": {"name": "Boltzmann equation at a constant relaxation time, on HSE06's bands with spin–orbit coupling, as our own script fitted them to its levels and r²SCAN's", "program": "The DFT code and BoltzTraP2 26.3.1", "known_error": "In our only tests with gaps over 1 eV in r²SCAN, on three oxides and TiCoSb, whose gaps reach 2.2 eV, it fell short of all 14 measured coefficients, typically by a third."}, "notes": ["BoltzTraP2 interpolated the bands from 99 k-points that symmetry leaves distinct, and misses further points near the edges by about 1 meV.", "Each mass is that of one parabolic band with as many holes and the same conductivity or Seebeck coefficient.", "The values without an axis are for grains of all orientations side by side.", "While one sign of carrier conducts, the coefficient depends on how the relaxation time changes with energy, and not on its length. The second set of values has scattering in proportion to the density of states, which in doped crystals missed measurements by more, nearly always falling short, and sometimes had the wrong sign.", "The highest power factor is sought among the dopings of 10¹⁷ to 10²¹ per cm³ that give the coefficient the carriers' own sign, and leave the Fermi level within 0.5 eV of the gap.", "Doping only moves the Fermi level in the static crystal's bands, which is crude at 10²¹ per cm³. Phonon drag and polarons are left out, and whether the crystal can be so doped or so heated isn't calculated.", "The remaining notes are on the crystal's structure and ground state.", "The gap in r²SCAN+rVV10 is typically 20 to 30% too narrow, by our tests.", "With spin–orbit coupling a gap in r²SCAN+rVV10 is usually too narrow, so it needn't be nearer the real one than the gap without."], "structure": {"cell": {"a": 13.077, "b": 7.498, "c": 7.064}, "sites": [["Mg", "8b", 0.1778, 0.156, 0], ["Cd", "4a", 0, 0.3163, 0.4743], ["Te", "4a", 0, 0.3206, 0.8734], ["Se", "8b", 0.1733, 0.1613, 0.3641]], "relaxed_in": "r²SCAN+rVV10", "starting_structure": "a calculated one from the Alexandria database"}, "values": {"net_doping_per_cm3": [1e+18, 1e+19, 1e+20, 1e+21], "seebeck_coefficient_microvolt_per_K": {"300 K": [558, 364, 192, 62], "600 K": [673, 475, 282, 114], "900 K": [727, 529, 332, 148]}, "seebeck_coefficient_with_scattering_by_density_of_states_microvolt_per_K": {"300 K": [435, 245, 104, 9], "600 K": [576, 379, 195, 59], "900 K": [651, 453, 260, 99]}, "seebeck_coefficient_by_axis_microvolt_per_K": {"a": {"300 K": [513, 321, 162, 38], "600 K": [638, 441, 251, 92], "900 K": [705, 507, 312, 140]}, "b": {"300 K": [577, 382, 202, 61], "600 K": [673, 475, 280, 96], "900 K": [713, 515, 317, 124]}, "c": {"300 K": [593, 396, 210, 76], "600 K": [699, 501, 306, 138], "900 K": [751, 552, 356, 168]}}, "conductivity_over_relaxation_time_1e18_per_ohm_m_s": {"300 K": [0.019, 0.19, 1.7, 13], "600 K": [0.014, 0.14, 1.4, 11], "900 K": [0.011, 0.11, 1.1, 9.3]}, "conductivity_over_relaxation_time_by_axis_1e18_per_ohm_m_s": {"a": {"300 K": [0.022, 0.21, 1.6, 8.5], "600 K": [0.012, 0.12, 1.1, 6.9], "900 K": [0.0082, 0.082, 0.79, 5.9]}, "b": {"300 K": [0.018, 0.18, 1.8, 14], "600 K": [0.015, 0.15, 1.5, 11], "900 K": [0.011, 0.11, 1.1, 8.9]}, "c": {"300 K": [0.017, 0.17, 1.8, 15], "600 K": [0.016, 0.16, 1.6, 15], "900 K": [0.015, 0.15, 1.4, 13]}}, "fermi_level_below_the_valence_band_top_eV": {"300 K": [-0.09, -0.03, 0.04, 0.17], "600 K": [-0.27, -0.15, -0.02, 0.14], "900 K": [-0.47, -0.29, -0.1, 0.11]}, "conductivity_mass_in_electron_masses": {"300 K": [1.5, 1.5, 1.6, 2.2], "600 K": [2.0, 2.0, 2.0, 2.6], "900 K": [2.5, 2.5, 2.5, 3.0]}, "seebeck_mass_in_electron_masses": {"300 K": [1.6, 1.7, 1.9, 2.1], "600 K": [2.0, 2.0, 2.1, 2.1], "900 K": [2.0, 2.0, 2.0, 2.0]}, "highest_power_factor_over_relaxation_time_1e10_W_per_m_K2_s": {"300 K": 7.3, "600 K": 16, "900 K": 21}, "doping_at_that_power_factor_per_cm3": {"300 K": 3e+20, "600 K": 5e+20, "900 K": 7e+20}, "seebeck_coefficient_at_that_power_factor_microvolt_per_K": {"300 K": 131, "600 K": 162, "900 K": 177}, "gap_of_these_bands_eV": 2.63}, "ground_state": {"method": "r²SCAN+rVV10", "program": "dft", "energy_above_hull_meV_per_atom": 57, "magnetic_order": "none"}, "notes_on_the_results": {"notes": ["The bands are r²SCAN's, corrected by a fit to HSE06's own levels at 38 k-points. Near the edges the fit misses a point that is left out of it by about 1 meV, on average.", "The bands have a gap of 2.63 eV, against a gap of 2.34 eV in r²SCAN with spin–orbit coupling.", "Within 0.3 eV of their top, the valence bands have maxima at Γ (one valley), at Γ (one valley, 0.04 eV lower) and at the zone-boundary point k = (0, 0, 0.5) (one valley, in one spin–orbit branch, 0.27 eV lower). Here k is in the reciprocal axes of the conventional cell. Valleys with a barrier of under 15 meV between them count as one. Where the coupling parts the spins, a valley that is named for a point may lie beside it."]}, "run_times": {"this_property": ["r²SCAN single point, 2 runs (12 atoms): 16 s (36 k-points) and 17 s (120 k-points) on 4 vCPUs.", "r²SCAN single point with band energies, 2 runs (12 atoms, 36 k-points): 12 s (bands at 4 k-points) and 41 s (bands at 51 k-points) on 4 vCPUs.", "r²SCAN+SOC single point with band energies, 6 runs (12 atoms, 36 k-points): from 14 s (bands at 4 k-points) to 37 s (bands at 48 k-points) on 16 vCPUs, summing to 2.4 min.", "Gaussian-process model of a hybrid's correction to the bands, 3 runs: 1 to 2 s each on 4 vCPUs (Intel Xeon), summing to 5 s.", "HSE06+SOC single point with band energies, 5 runs (12 atoms, 3×3×3 k-mesh, bands at 6 k-points, light settings): 2.2 to 8.8 min each on 32 vCPUs (AMD EPYC), summing to 28 min.", "BoltzTraP2, band interpolation and Boltzmann transport (12 atoms, 16 bands, 99 irreducible k-points): 8 s on 4 vCPUs (Intel Xeon).", "BoltzTraP2, band interpolation and search for valleys (12 atoms, 16 bands, 99 irreducible k-points): 11 s on 4 vCPUs (Intel Xeon).", "Together these used 16 vCPU-hours."]}}